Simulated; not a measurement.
{"formula": "Sc3Co2Ru", "space_group": "P4/mmm", "property": "Mössbauer parameters", "of": {"nucleus": "99Ru"}, "method": {"name": "r²SCAN", "program": "dft", "known_error": "In our tests its isomer shifts missed 11 measured ones by 0.06 mm/s on average, of a range of 1.9."}, "notes": ["The parameters are for atoms at rest. Velocities are for the γ ray of 89.4 keV. The coupling is eQVzz, for the excited level's tabulated quadrupole moment Q of +231 mb (Stone, IAEA, INDC(NDS)-0833, 2021).", "The hyperfine field rests on the calculated magnetic order, leaves out its orbital and dipolar parts, which can be as large, and isn't given as a value. In our tests on two oxides, with parallel spins, it was 0.9 and 2.9 times the measured one.", "The isomer shift is against Ru metal, from the density at the nucleus by a straight line that is fitted to the measured shifts of 11 sites. Four of those are complex ions, which we calculated in salts of our own choice. We haven't compared this nucleus's calculated couplings with measured ones.", "The gradients are those of the magnetic state, whose order, uneven filling of the orbitals or slight distortion can give a site a gradient or an asymmetry that the structure's symmetry forbids.", "The remaining notes are on the crystal's structure and ground state.", "r²SCAN puts the magnetic metals Cr, Fe and Co too low in energy beside many of their compounds, so one that has been made can seem unstable, most of all where that element is among its competing phases.", "r²SCAN can give a metal moments that are too large, or that the real one lacks, and can choose the wrong order."], "caution": "Some of these results are doubtful; see the notes after them.", "values": {"sites": {"Ru": {"isomer_shift_mm_per_s": -0.07, "quadrupole_coupling_mm_per_s": 0.01, "contact_hyperfine_field_T": null}}}, "structure": {"cell": {"a": 3.182, "c": 9.357}, "sites": [["Sc", "1a", 0, 0, 0], ["Sc", "2g", 0, 0, 0.3315], ["Co", "2h", 0.5, 0.5, 0.1625], ["Ru", "1d", 0.5, 0.5, 0.5]], "relaxed_in": "r²SCAN", "starting_structure": "a calculated one from the Alexandria database"}, "ground_state": {"method": "r²SCAN", "program": "dft", "energy_above_hull_meV_per_atom": 9, "magnetic_order": "antiferromagnetic"}, "notes_on_the_results": {"notes": ["At Ru, a coarser mesh of k-points changes the quadrupole coupling by 0.01 mm/s.", "So its gradient, in 10²¹ V/m², isn't given as a value: Vzz = +0.115 along c and η = 0.", "At Ru the calculation gives a contact hyperfine field of size 5.2 T.", "By Löwdin's projections, Ru's d orbitals hold 7.63 electrons, and dxy + dx²−y² − (dxz + dyz)/2 − dz² is −0.01, with z along the axis of Vzz. These counts move charge from anions to cations, so they compare only between sites with like neighbours, and to about 0.03 electron. A positive imbalance makes Vzz more positive, but uneven p orbitals, which aren't counted, often outweigh it."]}, "run_times": {"this_property": ["r²SCAN single point with electric field gradients, 2 runs (12 atoms, spin-polarised): 19 s (484 k-points) and 40 s (968 k-points) on 16 vCPUs (AMD EPYC).", "r²SCAN single point (12 atoms, 484 k-points, spin-polarised): 22 s on 16 vCPUs (AMD EPYC).", "Together these used 22 vCPU-minutes."]}}